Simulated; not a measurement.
{"formula": "HfGeSe", "space_group": "P4/nmm", "property": "Seebeck coefficient against doping and temperature", "of": {"carriers": "holes"}, "method": {"name": "Boltzmann equation at a constant relaxation time, on HSE06's bands with spin–orbit coupling, as our own script fitted them to its levels and r²SCAN's", "program": "The DFT code and BoltzTraP2 26.3.1", "known_error": "In our tests on five undoped semimetals at 300 K, it had the wrong sign in two, and missed the measured coefficients by 8 to 79 μV/K, while it gave another, Fe₂VAl, a false gap of about 1 eV. In later tests with the DFT code on ScAs and WSi₂, whose bands overlap by over 1 eV, it had the right signs, and missed their small coefficients by up to 7 μV/K. Our only test on a doped crystal whose bands overlap by over 0.1 eV in r²SCAN was Cu₃SbSe₄, which is really a semiconductor, and there it missed measured coefficients by up to 370 μV/K."}, "notes": ["BoltzTraP2 interpolated the bands from 686 k-points that symmetry leaves distinct, and misses further points near the edges by about 8 meV.", "Each mass is that of one parabolic band with as many holes and the same conductivity or Seebeck coefficient. Those are of the holes alone, and count the undoped crystal's own among them.", "The values without an axis are for grains of all orientations side by side.", "While one sign of carrier conducts, the coefficient depends on how the relaxation time changes with energy, and not on its length. The second set of values has scattering in proportion to the density of states, which in doped crystals missed measurements by more, nearly always falling short, and sometimes had the wrong sign. Among undoped semimetals it had the measured sign in CoSi, NbP, NbAs, TaAs and ScAs, but on r²SCAN's bands not in Fe₂VAl.", "Doping only moves the Fermi level in the static crystal's bands, which is crude at 10²¹ per cm³. Phonon drag and polarons are left out, and whether the crystal can be so doped or so heated isn't calculated."], "caution": "Some of these results are doubtful; see the notes after them.", "values": {"net_doping_per_cm3": [1e+18, 1e+19, 1e+20, 1e+21], "seebeck_coefficient_microvolt_per_K": {"300 K": [14, 17, 43, 38], "600 K": [19, 21, 41, 62], "900 K": [23, 24, 35, 67]}, "seebeck_coefficient_with_scattering_by_density_of_states_microvolt_per_K": {"300 K": [8, 8, 18, 25], "600 K": [27, 28, 35, 51], "900 K": [41, 41, 46, 62]}, "seebeck_coefficient_by_axis_microvolt_per_K": {"a": {"300 K": [18, 21, 48, 39], "600 K": [24, 26, 46, 64], "900 K": [27, 29, 40, 69]}, "c": {"300 K": [-22, -22, -15, 15], "600 K": [-37, -37, -30, 15], "900 K": [-46, -45, -41, 1]}}, "conductivity_over_relaxation_time_1e18_per_ohm_m_s": {"300 K": [83, 84, 91, 310], "600 K": [130, 130, 130, 290], "900 K": [170, 180, 180, 290]}, "conductivity_over_relaxation_time_by_axis_1e18_per_ohm_m_s": {"a": {"300 K": [110, 110, 130, 440], "600 K": [180, 180, 190, 420], "900 K": [250, 250, 250, 420]}, "c": {"300 K": [25, 25, 24, 29], "600 K": [29, 29, 28, 28], "900 K": [32, 32, 31, 29]}}, "undoped_seebeck_coefficient_microvolt_per_K": {"300 K": 14, "600 K": 19, "900 K": 23}, "undoped_seebeck_coefficient_with_scattering_by_density_of_states_microvolt_per_K": {"300 K": 8, "600 K": 27, "900 K": 41}, "undoped_seebeck_coefficient_by_axis_microvolt_per_K": {"a": {"300 K": 18, "600 K": 24, "900 K": 27}, "c": {"300 K": -22, "600 K": -37, "900 K": -46}}, "undoped_conductivity_over_relaxation_time_1e18_per_ohm_m_s": {"300 K": 83, "600 K": 130, "900 K": 170}, "undoped_conductivity_over_relaxation_time_by_axis_1e18_per_ohm_m_s": {"a": {"300 K": 110, "600 K": 180, "900 K": 250}, "c": {"300 K": 25, "600 K": 29, "900 K": 32}}, "undoped_carriers_of_each_sign_per_cm3": {"300 K": 1.5e+20, "600 K": 2.3e+20, "900 K": 3.5e+20}, "fermi_level_below_the_valence_band_top_eV": {"300 K": [0.27, 0.28, 0.3, 0.45], "600 K": [0.28, 0.28, 0.3, 0.44], "900 K": [0.28, 0.28, 0.3, 0.44]}, "conductivity_mass_in_electron_masses": {"300 K": [0.097, 0.097, 0.091, 0.092], "600 K": [0.092, 0.092, 0.091, 0.1], "900 K": [0.098, 0.098, 0.099, 0.11]}, "seebeck_mass_in_electron_masses": {"300 K": [1.3, 1.3, 1.5, 1.3], "600 K": [1.3, 1.3, 1.4, 1.2], "900 K": [1.2, 1.2, 1.2, 1.1]}, "highest_power_factor_over_relaxation_time_1e10_W_per_m_K2_s": {"300 K": 70, "600 K": 130, "900 K": 130}, "doping_at_that_power_factor_per_cm3": {"300 K": 5e+20, "600 K": 7e+20, "900 K": 9e+20}, "seebeck_coefficient_at_that_power_factor_microvolt_per_K": {"300 K": 61, "600 K": 74, "900 K": 68}, "overlap_of_these_bands_eV": 0.39}, "structure": {"origin_choice": 2, "cell": {"a": 3.705, "c": 8.227}, "sites": [["Hf", "2c", 0.25, 0.25, 0.2604], ["Ge", "2a", 0.75, 0.25, 0], ["Se", "2c", 0.25, 0.25, 0.621]], "relaxed_in": "r²SCAN", "starting_structure": "a measured one from the Crystallography Open Database"}, "ground_state": {"method": "r²SCAN", "program": "dft", "energy_above_hull_meV_per_atom": 0, "magnetic_order": "none"}, "notes_on_the_results": {"notes": ["The bands are r²SCAN's, corrected by a fit to HSE06's own levels at 41 k-points. Near the edges the fit misses a point that is left out of it by about 5 meV, on average.", "The bands have an overlap of 0.39 eV, against an overlap of 0.34 eV in r²SCAN with spin–orbit coupling. A narrow gap or an overlap can change much with the method, and these results with it. HSE06 was made self-consistent on a thin k-mesh, which can widen a narrow gap by about 0.05 eV.", "Within 0.3 eV of their top, the valence bands have maxima at a point near k = (0.41, 0, 0.5) (4 valleys), at a point near k = (0.28, 0.12, 0) (8 valleys, 0.27 eV lower) and at a point near k = (0.2, 0.2, 0.15) (8 valleys, 0.29 eV lower). Here k is in the reciprocal axes of the conventional cell. Valleys with a barrier of under 15 meV between them count as one.", "If the real crystal has a gap, even HSE06 may leave it too narrow or closed, since the structure was relaxed without one, which can move the bonds that set it.", "The undoped crystal's own electrons and holes change the coefficient by 10 μV/K or more up to 10²⁰ per cm³ at 300 K, up to 10²⁰ at 600 K and up to 10²¹ at 900 K, and the second set's often at heavier doping and lower temperature too. Those values hang on the overlap, and on giving electrons and holes the same relaxation time.", "The undoped values hang on the overlap, and the coefficient above all on the assumption that electrons and holes have the same relaxation time.", "The highest power factor is sought among the dopings of 10¹⁷ to 10²¹ per cm³ that give the coefficient the carriers' own sign, and leave the Fermi level within 0.5 eV of the overlap. At 300, 600 and 900 K its coefficient is under 100 μV/K in size, so the carriers' own conduction of heat would leave a poor thermoelectric."]}, "run_times": {"this_property": ["r²SCAN+SOC single point with band energies, 12 runs (6 atoms, 486 k-points): from 11 s (bands at 12 k-points) to 22 s (bands at 89 k-points) on 16 vCPUs (AMD EPYC), summing to 3.4 min.", "Gaussian-process model of a hybrid's correction to the bands, 3 runs: 2 s each on 4 vCPUs (Intel Xeon), summing to 6 s.", "HSE06+SOC single point with band energies, 2 runs (6 atoms, 36 k-points, light settings): 65 s (bands at 18 k-points) and 74 s (bands at 13 k-points) on 16 vCPUs (AMD EPYC).", "BoltzTraP2, band interpolation and Boltzmann transport (6 atoms, 6 bands, 686 irreducible k-points): 23 s on 4 vCPUs (Intel Xeon).", "BoltzTraP2, band interpolation and search for valleys (6 atoms, 6 bands, 686 irreducible k-points): 21 s on 4 vCPUs (Intel Xeon).", "Together these used 95 vCPU-minutes."]}}